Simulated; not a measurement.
{"formula": "NaSCN", "space_group": "Pnma", "property": "band gap", "method": {"name": "HSE06, without phonons or spin–orbit coupling, but for the values that name the coupling", "program": "dft"}, "notes": ["HSE06's band edges were sought on its k-mesh, at points where the ground state's bands lie at or near their edges, and where its own levels pointed to a narrower gap. So a place that symmetry doesn't fix is usually taken from those bands, and is only rough.", "Coordinates of k are in the reciprocal axes of the conventional cell."], "caution": "The crystal's structure or ground state is in some doubt; see the notes after the results.", "structure": {"cell": {"a": 13.343, "b": 4.019, "c": 5.614}, "sites": [["Na", "4c", 0.1047, 0.25, 0.0597], ["C", "4c", 0.3844, 0.25, 0.1244], ["N", "4c", 0.4338, 0.25, 0.2985], ["S", "4c", 0.3145, 0.25, 0.8867]], "relaxed_in": "r²SCAN", "starting_structure": "a measured one from the Crystallography Open Database"}, "values": {"band_gap_eV": 5.34, "gap_type": "indirect", "valence_top_at": "Γ", "conduction_bottom_at": "near k = (0.08, 0, 0.47)", "least_direct_gap_eV": 5.44, "least_direct_gap_at": "Γ", "band_gap_with_spin_orbit_eV": 5.34}, "ground_state": {"method": "r²SCAN", "program": "dft", "energy_above_hull_meV_per_atom": 60, "band_gap_eV": 4.58, "magnetic_order": "none"}, "notes_on_the_results": {"notes": ["Spin–orbit coupling doesn't change the gap in r²SCAN on this structure, and so is taken not to change HSE06's.", "The remaining notes are on the crystal's structure and ground state.", "Learned potentials relaxed some other structures of this formula and put them higher, and DFT didn't calculate them, so one may still be lower."], "on_the_method": {"known_error": "In our tests on crystals other than halides to which it gave 4 to 6 eV, HSE06 missed 14 measured band gaps by 0.4 eV on average, nearly always too narrow, and 28 edges of absorption by as much, either way."}}, "run_times": {"this_property": ["HSE06 single point with band energies (16 atoms, 30 k-points, bands at 9 k-points): 13 s on 16 vCPUs (Intel Xeon 6975P-C).", "r²SCAN+SOC single point with band energies (16 atoms, 32 k-points, with a search for the band edges over many further k-points): 9 s on 16 vCPUs (AMD EPYC).", "Together these used 5.9 vCPU-minutes.", "Of these, the runs added for a study of the band edges with spin–orbit coupling (methods run: r²SCAN+SOC) used 2.4 vCPU-minutes.", "A calculation may also rest on runs that weren't added for it."]}}